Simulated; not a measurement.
{"material": "amorphous Zn₆₅Mg₂₁Ga₇W₇ oxide", "nominal_atomic_percent": {"Ga": 3.22, "Mg": 9.66, "O": 54.02, "W": 3.22, "Zn": 29.89}, "how_its_cells_were_made": "The learned potential PET-MAD-S 1.6 cooled 6 melts of about 100 atoms (starting temperature 2300 to 2800 K) at 52 to 61 K/ps, with its pressure corrected to DFT's, to 45% of their starting temperature, and then to 300 K in a few ps. VASP, in r²SCAN+rVV10 without spin, then relaxed each glass's atoms and volume at 0 K. Springs kept the hot anions from pairing. So fast a quench leaves more disorder than a real glass has, and the composition may really crystallise or unmix.", "cell": "Number 5 of 6. One cell's values scatter about the glass's.", "atoms_in_the_cell": {"Ga": 2, "Mg": 10, "O": 52, "W": 3, "Zn": 30}, "structure": {"method": "A learned potential's quench, last relaxed in r²SCAN+rVV10 by our DFT code.", "cubic_cell_side_angstrom": 10.469, "positions_angstrom": {"Ga": [[1.4, 9.59, 9.54], [7.3, 3.12, 5.2]], "Mg": [[6.7, 3.6, 8.32], [0.6, 7.42, 4.44], [1.79, 6.22, 8.53], [3.56, 0.52, 1.28], [0.4, 5.43, 2.29], [3.26, 5.56, 2.05], [1.61, 9.18, 6.32], [6.88, 7.45, 8.53], [9.36, 9.27, 7.53], [5.82, 6.57, 3.93]], "O": [[4.78, 4.0, 6.82], [5.22, 0.14, 7.54], [5.11, 7.8, 2.54], [1.95, 7.8, 9.73], [0.46, 2.5, 9.58], [3.27, 2.28, 0.39], [7.95, 0.01, 9.0], [0.01, 7.96, 6.38], [2.36, 9.61, 2.06], [9.41, 4.09, 1.83], [2.79, 3.05, 5.28], [7.65, 7.51, 4.02], [1.32, 0.34, 5.13], [7.53, 5.57, 0.56], [5.81, 2.3, 4.49], [3.0, 4.7, 8.86], [3.56, 1.78, 3.01], [6.81, 4.92, 4.81], [8.92, 5.02, 6.58], [8.98, 2.63, 4.48], [10.32, 5.61, 4.18], [4.56, 9.97, 4.96], [0.33, 2.86, 6.74], [5.72, 2.41, 9.52], [4.67, 5.29, 0.75], [6.35, 5.55, 8.26], [0.01, 9.81, 0.25], [10.03, 8.85, 3.52], [10.06, 6.91, 1.25], [6.47, 3.35, 1.82], [7.49, 8.34, 1.03], [2.38, 8.08, 4.89], [8.28, 3.6, 9.52], [2.2, 5.42, 6.59], [3.41, 8.66, 7.39], [0.35, 1.44, 2.36], [0.06, 5.48, 8.89], [3.1, 10.31, 9.82], [5.54, 0.4, 1.26], [7.53, 0.09, 3.27], [4.14, 5.3, 3.79], [1.82, 4.31, 1.57], [2.86, 2.19, 7.86], [8.35, 1.79, 0.96], [5.3, 7.54, 9.65], [7.41, 2.55, 6.92], [4.96, 7.17, 5.71], [8.73, 10.46, 6.12], [6.66, 8.58, 6.9], [1.93, 6.85, 2.58], [0.74, 10.11, 7.91], [8.78, 7.74, 8.78]], "W": [[3.04, 3.76, 6.92], [4.94, 9.11, 6.48], [7.98, 3.79, 0.87]], "Zn": [[4.41, 3.45, 3.97], [10.22, 1.33, 0.44], [6.86, 0.95, 10.32], [5.99, 5.64, 6.41], [9.78, 3.76, 8.23], [8.89, 1.46, 2.9], [3.3, 8.3, 3.16], [1.01, 1.53, 8.01], [1.97, 3.6, 10.19], [4.85, 3.35, 0.61], [0.88, 10.22, 3.2], [5.99, 6.88, 0.94], [4.18, 1.32, 9.04], [8.67, 9.19, 10.26], [8.36, 9.33, 4.59], [4.69, 5.63, 9.32], [9.27, 6.32, 10.12], [8.78, 7.79, 2.39], [3.83, 8.59, 9.48], [6.02, 1.4, 2.86], [10.24, 4.08, 5.34], [6.33, 9.33, 2.24], [3.07, 0.97, 4.67], [7.23, 0.69, 7.3], [9.74, 6.52, 7.36], [1.19, 8.08, 1.26], [1.94, 2.55, 2.24], [10.07, 1.31, 5.61], [8.5, 5.98, 4.86], [3.2, 6.37, 5.15]]}}, "density": {"method": "The volume that VASP's r²SCAN+rVV10 gave after the learned potential's quench.", "known_error": "It was 4% from the measured density (root mean square) in 45 oxide glasses and dense films.", "g_per_cm3": 5.39}, "thermal_conductivity": {"method": "Calculated by the harmonic theory of Allen and Feldman, in r²SCAN+rVV10 without spin, by our plane-wave PAW DFT code. That relaxed the cell's atoms again at its volume, to 0.003 eV/Å, and found its force constants by perturbation theory, at 500 eV and Γ. They were interpolated to 4×4×4 wavevectors, with the long-ranged forces of the Born charges. A mode's diffusivity sums its couplings to the others by the heat flux, and we gave that sum's delta function a Gaussian's standard deviation of 1.1 meV, which is four spacings of the lower half of the modes. The modes have Bose–Einstein statistics, and the structure is frozen at every temperature. Anharmonicity, the long free paths of sound waves, any electrons' heat and a film's interfaces are left out.", "known_error": "It usually reads low, and it failed its check on films. For about 55 bulk oxide glasses at room temperature, it gave a median 0.8 of the measured value, and 0.65 to 1.1 for eight in ten. About a quarter of those were measured as diffusivities, which we multiplied by our own heat capacities. For 19 oxide and nitride films the median was 0.8 too, but that range was 0.5 to 1.6, and it predicted the changes between one laboratory's films no better than assuming none. In–Zn and In–Ga–Zn oxides read 0.45 to 0.75, and no oxide of Hf or Zr could be checked. Other temperatures are nearly unchecked, and the cold values can be much lower still, as Si₃N₄'s was at 100 K.", "at_300_k_w_per_m_k": 0.757, "along_x_y_and_z_at_300_k_w_per_m_k": [0.769, 0.77, 0.733], "by_temperature_w_per_m_k": {"100 K": 0.414, "150 K": 0.552, "200 K": 0.647, "250 K": 0.712, "300 K": 0.757, "400 K": 0.812, "500 K": 0.842, "600 K": 0.859}}, "dielectric_response": {"method": "Perturbation theory in r²SCAN+rVV10 by our DFT code, on a shifted 2×2×2 mesh, with the ions' part from the harmonic modes at Γ. One soft mode can dominate that part in a cell.", "known_error": "These weren't themselves checked against measurements. In 356 oxide cells both constants were a median 2% above those of a method in VASP, whose static constant erred by about 25% against measured oxides. That one was 1.6 to 1.8 times too high for five of nine films with much La or Zr, and only 0.4 to 0.6 of the four highest measured constants, those of Nb₂O₅, SrTa₂O₆, LaLuO₃ and a bismuth borate.", "electronic_dielectric_constant": 3.93, "static_dielectric_constant": 12.4, "mean_born_charges_e": {"Ga": 2.76, "Mg": 2.06, "O": -2.01, "W": 5.21, "Zn": 2.09}}, "run_times": ["r²SCAN+rVV10 relaxation, perturbation theory with a field and Allen–Feldman sums in our DFT code (97 atoms): 534 s on 16 vCPUs (AMD EPYC)."]}